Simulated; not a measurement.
{"formula": "Cu12Au3Ga", "space_group": "P4/mmm", "property": "electric field gradients and quadrupole couplings", "method": {"name": "r²SCAN", "program": "dft", "known_error": "In our tests on 74 crystals, 83 quadrupole couplings of various elements lay typically 10% from the measured ones, and within 25% four times in five, though small ones can be far off."}, "notes": ["Spin–orbit coupling is left out, which can move the gradients at and beside Au. In our tests it moved some heavy elements' by next to nothing, and Bi's in Bi₂Se₃ by over half."], "caution": "Some of these results are doubtful; see the notes after them.", "values": {"sites": null}, "structure": {"cell": {"a": 3.72, "c": 14.823}, "sites": [["Cu", "1a", 0, 0, 0], ["Cu", "1b", 0, 0, 0.5], ["Cu", "2g", 0, 0, 0.2548], ["Cu", "4i", 0, 0.5, 0.1267], ["Cu", "4i", 0, 0.5, 0.3812], ["Au", "1c", 0.5, 0.5, 0], ["Au", "2h", 0.5, 0.5, 0.2526], ["Ga", "1d", 0.5, 0.5, 0.5]], "relaxed_in": "r²SCAN", "starting_structure": "a calculated one from the Alexandria database"}, "ground_state": {"method": "r²SCAN", "program": "dft", "energy_above_hull_meV_per_atom": 6, "magnetic_order": "none"}, "notes_on_the_results": {"notes": ["The gradients are for atoms at rest. Vzz is the tensor's principal value of largest size, in 10²¹ V/m², and η its asymmetry. C_Q is the size of eQVzz/h, for ¹⁹⁷Au, which has spin 3/2 and Q = +547 mb (Stone, IAEA, INDC(NDS)-0833, 2021). A site's number counts its element's sites in the structure's order. None is given as a value, since a gradient at Au didn't settle.", "At Au1, Vzz = +0.32 along c and η = 0, so ¹⁹⁷Au has C_Q = 4.22 MHz and its NQR line at 2.11 MHz.", "The gradient at Au2 didn't settle, since its Vzz of about +0.64 changes by 0.20 on a coarser mesh of k-points.", "By Löwdin's projections, Au1's d orbitals hold 9.74 electrons, and dxy + dx²−y² − (dxz + dyz)/2 − dz² is 0.00, with z along the axis of Vzz. These counts move charge from anions to cations, so they compare only between sites with like neighbours, and to about 0.03 electron. A positive imbalance makes Vzz more positive, but uneven p orbitals, which aren't counted, often outweigh it.", "Vzz at other sites: Cu1 +1.78, Cu2 −2.64, Cu3 +1.70, Cu4 +1.71, Cu5 −1.03, Ga −0.32.", "At another element's site that isn't called unsure, a coarser mesh of k-points may change the gradient by up to a quarter, or by 0.04 × 10²¹ V/m² where it is small."]}, "run_times": {"this_property": ["r²SCAN single point with electric field gradients (16 atoms, 864 k-points, 800 eV cutoff): 34 s on 16 vCPUs (AMD EPYC).", "r²SCAN single point with electric field gradients (16 atoms, 484 k-points, 800 eV cutoff): 2.4 min on 4 vCPUs (Intel Xeon).", "r²SCAN single point (16 atoms, 972 k-points): 28 s on 16 vCPUs (AMD EPYC).", "Together these used 26 vCPU-minutes."]}}